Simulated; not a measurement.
{"formula": "Ru5GaGe4", "space_group": "P4/mmm", "property": "electric field gradients and quadrupole couplings", "method": {"name": "r²SCAN", "program": "dft", "known_error": "In our tests on 74 crystals, 83 quadrupole couplings of various elements lay typically 10% from the measured ones, and within 25% four times in five, though small ones can be far off."}, "notes": ["The gradients are for atoms at rest. Vzz is the tensor's principal value of largest size. A coupling is the size of eQVzz/h, for the isotope's tabulated quadrupole moment Q (Stone, IAEA, INDC(NDS)-0833, 2021). A site's number counts its element's sites in the structure's order."], "structure": {"cell": {"a": 3.004, "c": 15.029}, "sites": [["Ru", "1a", 0, 0, 0], ["Ru", "2g", 0, 0, 0.1988], ["Ru", "2g", 0, 0, 0.3968], ["Ga", "1d", 0.5, 0.5, 0.5], ["Ge", "2h", 0.5, 0.5, 0.1008], ["Ge", "2h", 0.5, 0.5, 0.3033]], "relaxed_in": "r²SCAN", "starting_structure": "a calculated one from the Alexandria database"}, "values": {"sites": {"Ru1": {"Vzz_1e21_V_per_m2": null}, "Ru2": {"Vzz_1e21_V_per_m2": -0.66, "asymmetry": 0.0, "isotope": "101Ru", "quadrupole_coupling_size_MHz": 7.29, "highest_NQR_line_MHz": 2.19}, "Ru3": {"Vzz_1e21_V_per_m2": 0.81, "asymmetry": 0.0, "isotope": "101Ru", "quadrupole_coupling_size_MHz": 9.03, "highest_NQR_line_MHz": 2.71}, "Ga": {"Vzz_1e21_V_per_m2": 0.64, "asymmetry": 0.0, "Vzz_axis": "along c", "isotope": "69Ga", "quadrupole_coupling_size_MHz": 2.66, "highest_NQR_line_MHz": 1.33}, "Ge1": {"Vzz_1e21_V_per_m2": 0.17, "asymmetry": 0.0, "isotope": "73Ge", "quadrupole_coupling_size_MHz": 0.791, "highest_NQR_line_MHz": 0.132}, "Ge2": {"Vzz_1e21_V_per_m2": -0.19, "asymmetry": 0.0, "isotope": "73Ge", "quadrupole_coupling_size_MHz": 0.908, "highest_NQR_line_MHz": 0.151}}}, "ground_state": {"method": "r²SCAN", "program": "dft", "energy_above_hull_meV_per_atom": 22, "magnetic_order": "none"}, "notes_on_the_results": {"notes": ["In 10²¹ V/m², Vzz comes out as −0.31 (asymmetry 0.00) at Ru1. That isn't given as a value, since it changes much with the k-points.", "By Löwdin's projections, Ga's p orbital along the axis of Vzz holds 0.71 electrons, and the two across it 0.73 each on average. These counts move charge from anions to cations, so they compare only between sites with like neighbours, and to about 0.03 electron. In our tests an imbalance of under 0.2 electron followed the gradient poorly.", "At Ru2, Ru3, Ge1 and Ge2, a coarser mesh of k-points may change the gradient by up to a quarter, or by 0.04 × 10²¹ V/m² where it is small."]}, "run_times": {"this_property": ["r²SCAN single point with electric field gradients (10 atoms, 2,888 k-points): 16 s on 16 vCPUs (AMD EPYC).", "r²SCAN single point with electric field gradients (10 atoms, 1,350 k-points): 33 s on 4 vCPUs (AMD EPYC).", "r²SCAN single point (10 atoms, 676 k-points): 27 s on 4 vCPUs (AMD EPYC).", "Together these used 8.3 vCPU-minutes."]}}